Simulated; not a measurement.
{"formula": "CaAgSn2", "space_group": "Cmcm", "property": "orbital make-up of the electronic states", "method": {"name": "r²SCAN, with Löwdin's projections of the states", "program": "our DFT code", "known_error": "In our tests on 61 crystals, our DFT code and VASP agreed within 0.05 eV on a centre and 1 point on a share nine times in ten, but another choice of orbitals often changes a share by 10 to 60% of itself, and typically moves a centre by 0.1 eV, or by 0.3 for an early metal's d and 0.7 for a metal's p."}, "notes": ["Our DFT code projects the states on free atoms' orbitals, made orthogonal by Löwdin's method, and our own script averages over energy, so counts and shares are approximate.", "A shell's centre is the mean energy of the middle 80% of its filled states, over all its element's atoms, and its marks are the means around their 10% and 90% points. Its count includes its share of the bonds, so a formally empty shell has one too.", "Energies are from the Fermi level, and states are counted down to −12 eV, or −17 for Sn 5s and Sn 5p. A shell may have gaps between its marks, so its centre is a mean and needn't be a level. Weight in a distant band can pull a mark far out, and the centre too.", "Densities of states are of both spins, and are converged to about 5%, except beside narrow peaks and in dips. Those at the Fermi level are averaged over about 0.1 eV, so beside a steep edge they take in its tail.", "The rest of the states lies in shells that aren't named, such as most elements' outer s, or in no orbital, as between the atoms. Most metals' empty p shells aren't projected on, so their neighbours' counts and shares take in part of that weight.", "The empty d shell of Ca is projected on for the shares, and not for the counts.", "The d shell of Ca is wide enough to take in part of the neighbours' states, so its weight at the Fermi level can be too high.", "These states are calculated without spin–orbit coupling, which would split Sn 5p.", "The remaining notes are on the crystal's structure and ground state.", "r²SCAN puts grey tin, the reference for Sn, about 0.1 eV per atom too far below white tin, the metal (against the real difference in Mehl et al., arXiv:2010.07168). So a metal's formation energy can be about 0.1 eV too high for each Sn atom, as our fit to measured intermetallics also finds, with a wide scatter. That changes its energy above the hull only where elemental Sn is a competing phase."], "values": {"filled_shells": {"Ag 4d": {"electrons_per_atom": 9.8, "centre_eV": -5.54, "lower_mark_eV": -6.2, "upper_mark_eV": -4.6}, "Sn 5s": {"electrons_per_atom": 1.5, "centre_eV": -7.63, "lower_mark_eV": -10.0, "upper_mark_eV": -2.7}, "Sn 5p": {"electrons_per_atom": 3.2, "centre_eV": -2.88, "lower_mark_eV": -6.9, "upper_mark_eV": -0.7}}, "states_at_the_fermi_level_per_eV_per_atom": 0.3, "mean_states_per_eV_per_atom_in_ranges_from_the_fermi_level": {"−1.5 to 0 eV": 0.39, "−0.3 to 0 eV": 0.28, "0 to 0.3 eV": 0.28, "0 to 1.5 eV": 0.37}, "shares_at_the_fermi_level_percent": {"Sn 5p": 57, "Ca 3d": 21, "Sn 5s": 9, "Ag 4d": 4, "the rest": 8}, "states_at_the_fermi_level_per_eV_per_atom_of_its_element": {"Ca 3d": 0.25, "Ag 4d": 0.053, "Sn 5s": 0.056, "Sn 5p": 0.34}}, "structure": {"cell": {"a": 4.595, "b": 20.763, "c": 4.442}, "sites": [["Ca", "4c", 0, 0.1022, 0.25], ["Ag", "4c", 0, 0.3326, 0.25], ["Sn", "4c", 0, 0.4599, 0.25], ["Sn", "4c", 0, 0.7523, 0.25]], "relaxed_in": "r²SCAN", "starting_structure": "a calculated one from the Open Quantum Materials Database"}, "ground_state": {"method": "r²SCAN", "program": "our DFT code", "energy_above_hull_meV_per_atom": 65, "magnetic_order": "none"}, "notes_on_the_results": {"notes": ["Within 1.5 eV of the Fermi level the density of states, per eV and atom and averaged over about 0.1 eV, is highest (0.62) at +1.35 eV. Within 1.5 eV of the Fermi level it is lowest (0.27) at −0.25 eV."]}, "run_times": {"this_property": ["Our DFT code, r²SCAN single point with density of states, 2 runs (8 atoms, 8×8×8 k-mesh, 15×15×15 k-mesh for the density of states): 48 to 66 s each on 16 vCPUs (Intel Xeon).", "Of these, the runs added for the analysis of the shells (methods run: r²SCAN) used 18 vCPU-minutes.", "Of these, the runs added for the analysis of the Fermi level (methods run: r²SCAN) used 13 vCPU-minutes.", "A calculation may also rest on runs that weren't added for it."]}}